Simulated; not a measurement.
{"material": "amorphous Si₆₉Ca₃₁ oxide", "family": "silicate glasses and oxynitrides", "design": {"base": "Si", "second": "Ca", "second_percent": 31, "third": null, "third_percent": 0, "fourth": null, "fourth_percent": 0, "nitrogen": 0}, "nominal_atomic_percent": {"Ca": 11.52, "O": 62.83, "Si": 25.65}, "method": "One cell of this glass, which learned potentials quenched from the melt and DFT then relaxed. One cell's values scatter about the glass's. Springs kept the hot anions from pairing. So fast a quench leaves more disorder than a real glass has, and the composition may really crystallise or unmix. VASP then calculated the cells in r²SCAN+rVV10 at one k-point, without spin. A cell counts as relaxed if no force is over 0.15 eV/Å. A learned potential proposes how the ions follow a strain or a field, and directions in which it slides are pinned. That can leave one cell's modulus a fifth too high. The moduli are Voigt's averages, an upper bound. Neighbours are counted within 1.32 times the cation's usual distance to its three nearest anions, and their means are over the cations. The mean bond length averages each kind of bond's median. The formation energy is from the elements' crystals and molecules, whose runs had their own cutoff and k-meshes, with no correction. The electrons' responses are plain r²SCAN's. The spectrum is of independent electrons on a finer mesh, with the empty bands raised by HSE06's shift. Tauc's line is fitted where α is 30,000 to 200,000 per cm, and no gap is given where it ends well below the cells' lowest transitions. The index is at 633 nm, from ε∞ in a finite field, with that spectrum's dispersion.", "check_against_measurements": {"summary": "Against measurements on dense films and bulk glasses of oxides and oxynitrides, this method's mean error, and its root-mean-square error in a change, were: density 1% low and 5% (45 cases); Young's modulus 18% low and 21% (29 cases); index 1% high and 3% (34 cases); dielectric constant κ 3% low and 37% (76 cases); Tauc gap 13% low and 23% (31 cases, and 1 with no value). Over amorphous materials of all sorts, they were 1% high and 2% for 50 bond lengths, and 1% high and 13% for 53 coordination numbers. No formation energy or thermal conductivity was compared.", "properties": {"density": {"bar": "met", "least_change_taken_as_resolved": "12%"}, "Young's modulus": {"bar": "missed, with an error in a change of 21% (23% among films), against a bar of 11% and 64% for predicting no change", "least_change_taken_as_resolved": "26%"}, "refractive index": {"bar": "missed, with an error in a change of 4.1% among films, against a bar of 3.5% and 19% for predicting no change", "least_change_taken_as_resolved": "7%"}, "dielectric constant κ": {"bar": "missed, with an error in a change of 37% (45% among films), against a bar of 15% and 90% for predicting no change", "least_change_taken_as_resolved": "45%"}, "Tauc gap": {"bar": "missed, with an error in a change of 23%, against a bar of 9% and 39% for predicting no change", "least_change_taken_as_resolved": "26%"}, "mean bond length": {"bar": "missed, with an error in a change of 2.7% among films, against a bar of 2% and 22% for predicting no change", "least_change_taken_as_resolved": "4%"}, "mean coordination number": {"bar": "missed, with an error in a change of 13% (15% among films), against a bar of 10% and 69% for predicting no change", "least_change_taken_as_resolved": "17%"}}}, "atoms_in_the_cell": {"Ca": 11, "O": 63, "Si": 26}, "density_g_per_cm3": 2.484, "youngs_modulus_gpa": 67.363, "mean_coordination": 4.568, "mean_bond_length_angstrom": 1.907, "formation_energy_ev_per_atom": -3.075, "bulk_modulus_gpa": 41.091, "shear_modulus_gpa": 27.455, "failures": [], "structure_from_the_learned_potential": {"cubic_cell_side_angstrom": 11.389, "positions_angstrom": {"Ca": [[10.486, 6.244, 3.821], [5.168, 3.538, 3.031], [4.826, 11.126, 8.825], [3.79, 11.175, 2.532], [6.293, 6.557, 0.328], [8.345, 1.647, 10.081], [2.933, 8.345, 10.588], [5.977, 7.649, 8.562], [8.075, 3.064, 5.318], [6.244, 11.26, 4.953], [7.453, 8.862, 2.469]], "O": [[7.905, 2.476, 7.772], [2.327, 9.964, 1.288], [4.508, 4.3, 9.497], [11.097, 3.526, 11.133], [5.109, 6.877, 5.159], [9.68, 9.664, 0.143], [6.724, 0.006, 10.445], [9.475, 7.568, 1.92], [9.394, 4.811, 9.475], [6.75, 9.096, 4.579], [9.842, 7.143, 10.64], [2.72, 4.944, 7.647], [0.949, 8.727, 3.305], [1.53, 9.234, 9.025], [7.627, 9.422, 9.104], [9.281, 7.079, 8.038], [5.177, 9.305, 9.942], [10.406, 0.915, 0.157], [7.717, 1.348, 3.865], [0.922, 3.405, 6.576], [4.033, 7.157, 0.704], [3.723, 4.663, 5.092], [3.991, 6.822, 9.064], [0.393, 2.372, 2.027], [3.988, 10.778, 4.764], [6.913, 11.362, 7.451], [3.998, 2.011, 10.629], [10.472, 2.352, 8.939], [3.51, 8.165, 3.19], [1.755, 6.497, 4.33], [8.541, 11.374, 1.735], [6.48, 2.986, 10.6], [8.625, 2.951, 0.512], [1.642, 4.137, 3.45], [2.444, 8.728, 5.541], [7.055, 8.819, 0.295], [1.482, 1.662, 11.235], [8.848, 9.466, 6.836], [9.537, 7.3, 5.37], [2.66, 0.155, 9.504], [9.347, 0.111, 8.419], [0.533, 0.234, 7.978], [10.262, 3.858, 4.863], [0.82, 1.92, 4.489], [5.918, 7.23, 2.474], [3.756, 5.585, 2.765], [2.971, 10.645, 7.244], [6.118, 11.031, 2.636], [6.332, 4.498, 4.821], [2.175, 2.623, 8.797], [7.38, 6.435, 9.772], [6.4, 4.518, 1.375], [5.384, 1.931, 8.482], [3.031, 1.963, 2.836], [0.369, 8.271, 0.758], [4.959, 9.074, 6.54], [10.365, 1.662, 6.371], [0.489, 4.614, 8.869], [11.174, 10.604, 2.016], [6.471, 1.985, 1.658], [5.235, 5.33, 7.222], [6.022, 1.887, 5.929], [7.144, 7.539, 6.622]], "Si": [[10.669, 3.866, 9.615], [6.019, 8.146, 5.577], [6.603, 1.698, 7.373], [1.766, 10.637, 8.414], [1.58, 3.878, 7.944], [10.555, 1.094, 7.875], [8.208, 10.416, 7.964], [8.946, 6.402, 9.487], [5.193, 5.296, 5.582], [0.077, 2.141, 0.484], [4.069, 5.401, 8.388], [9.948, 10.993, 1.032], [7.108, 3.239, 0.748], [0.926, 9.43, 1.796], [2.184, 8.072, 4.098], [10.112, 8.094, 0.534], [4.355, 7.09, 2.26], [8.808, 7.805, 6.663], [2.519, 1.672, 10.05], [5.112, 2.862, 9.807], [7.267, 0.767, 2.446], [6.674, 9.789, 10.499], [3.561, 9.831, 5.955], [2.707, 5.217, 3.954], [11.257, 2.776, 5.499], [1.565, 2.504, 3.164]]}}, "structure_relaxed_by_dft": {"cubic_cell_side_angstrom": 11.336, "positions_angstrom": {"Ca": [[10.34, 6.152, 3.735], [5.121, 3.452, 3.074], [4.788, 11.12, 8.797], [3.804, 11.064, 2.502], [6.379, 6.524, 0.384], [8.313, 1.692, 10.035], [2.935, 8.303, 10.556], [5.92, 7.675, 8.541], [8.07, 3.055, 5.286], [6.222, 11.211, 4.949], [7.461, 8.832, 2.5]], "O": [[7.879, 2.493, 7.712], [2.349, 9.874, 1.229], [4.465, 4.321, 9.498], [11.025, 3.546, 11.09], [5.047, 6.828, 5.154], [9.65, 9.611, 0.083], [6.712, 0.051, 10.428], [9.399, 7.516, 1.872], [9.315, 4.768, 9.394], [6.709, 9.056, 4.579], [9.78, 7.084, 10.554], [2.721, 4.93, 7.583], [0.963, 8.677, 3.262], [1.486, 9.184, 9.025], [7.569, 9.398, 9.075], [9.256, 7.034, 7.953], [5.13, 9.321, 9.938], [10.332, 0.923, 0.113], [7.72, 1.326, 3.855], [0.899, 3.403, 6.539], [4.105, 7.113, 0.691], [3.73, 4.575, 5.059], [3.955, 6.832, 8.989], [0.354, 2.327, 2.032], [3.977, 10.738, 4.752], [6.863, 0.002, 7.417], [3.983, 2.007, 10.596], [10.44, 2.352, 8.901], [3.52, 8.12, 3.173], [1.769, 6.446, 4.324], [8.519, 11.292, 1.726], [6.458, 3.013, 10.583], [8.596, 2.951, 0.582], [1.651, 4.088, 3.412], [2.417, 8.694, 5.516], [7.03, 8.801, 0.324], [1.455, 1.682, 11.184], [8.786, 9.432, 6.791], [9.434, 7.277, 5.271], [2.638, 0.156, 9.48], [9.287, 0.127, 8.393], [0.525, 0.237, 7.937], [10.22, 3.843, 4.799], [0.821, 1.878, 4.477], [5.946, 7.187, 2.515], [3.763, 5.55, 2.755], [2.953, 10.593, 7.238], [6.11, 10.949, 2.639], [6.337, 4.48, 4.793], [2.17, 2.62, 8.747], [7.317, 6.414, 9.691], [6.362, 4.491, 1.446], [5.365, 1.973, 8.453], [3.018, 1.902, 2.806], [0.363, 8.193, 0.737], [4.923, 9.025, 6.531], [10.291, 1.659, 6.33], [0.498, 4.626, 8.835], [11.15, 10.549, 1.952], [6.426, 1.952, 1.665], [5.238, 5.269, 7.203], [5.966, 1.906, 5.883], [7.089, 7.486, 6.605]], "Si": [[10.62, 3.87, 9.562], [5.967, 8.096, 5.561], [6.561, 1.73, 7.326], [1.74, 10.579, 8.397], [1.575, 3.879, 7.896], [10.498, 1.096, 7.837], [8.152, 10.382, 7.928], [8.883, 6.362, 9.394], [5.182, 5.245, 5.567], [0.045, 2.148, 0.48], [4.055, 5.395, 8.348], [9.91, 10.932, 0.984], [7.069, 3.225, 0.797], [0.94, 9.361, 1.751], [2.185, 8.019, 4.077], [10.058, 8.039, 0.491], [4.384, 7.041, 2.258], [8.746, 7.772, 6.596], [2.5, 1.677, 10.009], [5.088, 2.887, 9.788], [7.252, 0.745, 2.439], [6.637, 9.779, 10.484], [3.533, 9.792, 5.942], [2.708, 5.166, 3.935], [11.202, 2.758, 5.458], [1.554, 2.456, 3.141]]}}, "run_times": ["melt and quench on the learned potential PET-MAD-S 1.6 (with VASP's single points, to correct its pressure), 6 runs (100 to 102 atoms): 7,943 to 8,401 s each on 4 vCPUs (AMD EPYC).", "r²SCAN+rVV10 relaxation in VASP, 6 runs (100 to 102 atoms): 415 to 1,097 s each on 16 vCPUs (AMD EPYC, Intel Xeon).", "r²SCAN response to a field in VASP, 4 runs (100 to 102 atoms): 770 to 2,096 s each on 16 vCPUs (AMD EPYC, Intel Xeon).", "r²SCAN response to a field in VASP (again, by damped steps, as the Born charges had missed their sum rule), 2 runs (100 to 102 atoms): 2,697 to 2,838 s each on 16 vCPUs (AMD EPYC).", "r²SCAN+rVV10 force constants in VASP, 4 runs (100 to 102 atoms): 515 to 770 s each on 16 vCPUs (AMD EPYC).", "r²SCAN+rVV10 elastic constants in VASP, 6 runs (100 to 102 atoms): 848 to 1,138 s each on 16 vCPUs (AMD EPYC).", "HSE06 levels in VASP, 4 runs (100 to 102 atoms): 201 to 268 s each on 16 vCPUs (AMD EPYC, Intel Xeon).", "r²SCAN optical spectrum in VASP, 4 runs (100 to 102 atoms): 711 to 848 s each on 16 vCPUs (AMD EPYC)."]}